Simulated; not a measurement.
{"formula": "BaPdF6", "space_group": "R-3m", "property": "band gap", "method": {"name": "HSE06, without phonons or spin–orbit coupling, but for the values that name the coupling", "program": "dft", "known_error": "We have no test on such crystals, and in our tests on nine compounds of Pd, Pt or Ir without moments, none an oxide, fluoride or chloride, HSE06 missed the measured gap by 0.3 eV on average, either way."}, "notes": ["If this gap lies between the filled and the empty d levels of Pd, excitations within that shell can absorb light far below it.", "Coordinates of k are in the reciprocal axes of the conventional cell."], "values": {"band_gap_eV": 4.3, "gap_type": "indirect", "valence_top_at": "zone-boundary point k = (0.5, 0.5, 0)", "conduction_bottom_at": "Γ", "least_direct_gap_eV": 4.36, "least_direct_gap_at": "zone-boundary point k = (0.5, 0.5, 0)", "band_gap_with_spin_orbit_eV": 4.28}, "structure": {"cell": {"a": 7.476, "c": 7.179}, "sites": [["Ba", "3a", 0, 0, 0], ["Pd", "3b", 0, 0, 0.5], ["F", "18h", 0.1167, 0.8833, 0.664]], "relaxed_in": "r²SCAN", "starting_structure": "a calculated one from the Open Quantum Materials Database"}, "ground_state": {"method": "r²SCAN", "program": "dft", "energy_above_hull_meV_per_atom": 0, "band_gap_eV": 2.52, "magnetic_order": "none"}, "notes_on_the_results": {"notes": ["The gap with spin–orbit coupling is HSE06's, less the 0.02 eV that the coupling takes from the gap in r²SCAN on this structure."]}, "run_times": {"this_property": ["HSE06 single point with band energies (8 atoms, 5×5×5 k-mesh, bands at 4 k-points): 14 s on 16 vCPUs (AMD EPYC).", "r²SCAN+SOC single point with band energies (8 atoms, 100 k-points, with a search for the band edges over many further k-points): 11 s on 16 vCPUs (AMD EPYC).", "Together these used 6.7 vCPU-minutes.", "Of these, the runs added for a study of the band edges with spin–orbit coupling (methods run: r²SCAN+SOC) used 2.9 vCPU-minutes.", "A calculation may also rest on runs that weren't added for it."]}}